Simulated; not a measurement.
{"formula": "LaY2ScS4", "space_group": "P2/m", "property": "band gap", "method": {"name": "HSE06, without phonons or spin–orbit coupling", "program": "dft", "known_error": "In our tests HSE06 closed several narrow gaps, of up to 0.3 eV, and an optical one of 0.75 eV. A zero can also be false where the real crystal has a lower symmetry."}, "notes": ["The calculation keeps the crystal's symmetry, so it could miss a gap that needs orbitals or charges to order, or atoms to pair."], "structure": {"cell": {"a": 6.79, "b": 3.911, "c": 6.845, "beta": 109.1}, "sites": [["La", "1a", 0, 0, 0], ["Y", "1e", 0.5, 0.5, 0], ["Y", "1g", 0.5, 0, 0.5], ["Sc", "1f", 0, 0.5, 0.5], ["S", "2m", 0.2459, 0, 0.7333], ["S", "2n", 0.2581, 0.5, 0.2687]], "relaxed_in": "r²SCAN", "starting_structure": "a calculated one from the Alexandria database"}, "values": {"band_gap_eV": 0.0}, "ground_state": {"method": "r²SCAN", "program": "dft", "energy_above_hull_meV_per_atom": 61, "band_gap_eV": 0.0, "magnetic_order": "none"}, "run_times": {"this_property": ["HSE06 single point with band energies (8 atoms, 96 k-points, bands at 8 k-points): 22 s on 16 vCPUs (AMD EPYC)."]}}